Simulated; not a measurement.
{"formula": "BaEuI4", "space_group": "C2/c", "property": "magnetic ground state among collinear orders", "method": {"name": "r²SCAN+rVV10", "program": "dft", "known_error": "On compounds whose moments are Eu's in our tests, it told rightly whether a magnet has a net moment or is an antiferromagnet in 40 of 65, gave a net moment to 25 of the 51 antiferromagnets, and gave moments to all 6 that have no magnetic order. Its competing phases and elements may have used any of our builds. Put on one zero, their energies agreed within 0.13 meV per atom in nine of ten, but about one magnetic run in fifty ended in another state."}, "notes": ["The moments are spins alone, and a site's is that within a sphere whose radius is about 0.4 of its atom's shortest bond.", "The values with spin–orbit coupling rest on a further run, with no atom moved and the spins started along c. All the others leave it out.", "r²SCAN can make the volume of a compound of divalent Eu 5% too small.", "r²SCAN puts europium's filled 4f states too high, so the real gap may be much wider than r²SCAN's.", "With spin–orbit coupling a gap in r²SCAN+rVV10 is usually too narrow, so it needn't be nearer the real one than the gap without."], "caution": "Some of these results are doubtful; see the notes after them.", "values": {"magnetic_order": "ferromagnetic", "kind_of_order_is_decided_in_this_method": false, "net_moment_μB_per_formula_unit": 7.0, "magnetisation_T": 0.3, "site_moments_μB": {"Eu": 6.93}, "with_spin_orbit": {"sizes_of_spin_moments_μB": {"Eu": 6.9}, "net_spin_moment_μB_per_formula_unit": 6.98}, "without_it_on_the_same_k_points": {"sizes_of_spin_moments_μB": {"Eu": 6.93}, "net_spin_moment_μB_per_formula_unit": 7.0}, "list_of_orders": [{"order": "parallel spins", "energy_meV_per_magnetic_atom": 0}, {"order": "spins opposed in none of the Eu–Eu pairs at 4.75 Å and all at 7.10 Å", "energy_meV_per_magnetic_atom": 0.0}, {"order": "spins opposed in none of the Eu–Eu pairs at 4.75 Å and half at 7.10 Å", "energy_meV_per_magnetic_atom": 0.0}, {"order": "spins opposed in half of the Eu–Eu pairs at 4.75 Å and none at 7.10 Å", "energy_meV_per_magnetic_atom": 0.9}, {"order": "spins opposed in all of the Eu–Eu pairs at 4.75 Å and none at 7.10 Å", "energy_meV_per_magnetic_atom": 1.7}]}, "structure": {"cell": {"a": 10.282, "b": 16.563, "c": 8.068, "beta": 127.99}, "sites": [["Ba", "4e", 0, 0.1354, 0.25], ["Eu", "4e", 0, 0.5759, 0.25], ["I", "8f", 0.1428, 0.2847, 0.6359], ["I", "8f", 0.2336, 0.0343, 0.7529]], "relaxed_in": "r²SCAN+rVV10", "starting_structure": "a calculated one from the Alexandria database"}, "ground_state": {"method": "r²SCAN+rVV10", "program": "dft", "energy_above_hull_meV_per_atom": 37}, "notes_on_the_results": {"notes": ["By their coarse meshes of k-points, the list's energies can be several meV off.", "Another structure of this formula, one built by analogy in space group C2/c too but with its atoms arranged differently, lies 10 meV per atom below the crystal.", "The magnetic order is undecided, since the lowest states are too close to rank with confidence. One of them has opposed spins and no net moment, and the values are for another.", "This is the lowest state found from nine collinear starts. The list's distances and energies, per Eu, are from rougher runs with fewer k-points, on the structure relaxed from parallel spins. With the full k-points, and relaxed only where that promised a gain, the best other state lies within 0.1 meV per Eu of it. The gap depends on the order: in r²SCAN+rVV10 and on the same k-points, another state, with opposed spins and no net moment, has a gap that is 0.06 eV wider. In the rougher runs, an opposed order at +1.7 meV per Eu has a gap in r²SCAN+rVV10 that is 0.18 eV wider than parallel spins'. The list leaves out further states, from +0.9 up."]}}